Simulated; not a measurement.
{"material": "amorphous Ge₁₄As₈Se₇₈", "family": "selector and phase-change alloys", "design": {"base": "Se", "second": "Ge", "second_percent": 14, "third": "As", "third_percent": 8, "fourth": null, "fourth_percent": 0}, "nominal_atomic_percent": {"As": 8.0, "Ge": 14.0, "Se": 78.0}, "method": "One cell of this glass, which learned potentials quenched from the melt and DFT then relaxed. One cell's values scatter about the glass's. The melts were cooled under a load, which was chosen to bring six trial glasses near their measured densities. So fast a quench leaves more disorder than a real glass has, and the composition may really crystallise or unmix. VASP then calculated the cells in r²SCAN+rVV10 at one k-point, without spin. A cell counts as relaxed if no force is over 0.15 eV/Å. A learned potential proposes how the ions follow a strain or a field, and directions in which it slides are pinned. That can leave one cell's modulus a fifth too high. The moduli are Voigt's averages, an upper bound. Neighbours are counted within 0.4 Å of the sum of their covalent radii but not across four-membered rings, and their means are over the atoms. The mean bond length averages each kind of bond's median. The formation energy is from the elements' crystals and molecules, whose runs had their own cutoff and k-meshes, with no correction. The electrons' responses are plain r²SCAN's. The spectrum is of independent electrons on a finer mesh, with the empty bands raised by HSE06's shift. Tauc's line is fitted where α is 100,000 to 400,000 per cm. The index is at 1550 nm, from that spectrum alone. The index leaves out the defects' absorption, below the Tauc gap or under 0.25 eV in r²SCAN. A nearly gapless cell's index can be a fifth from the others'.", "check_against_measurements": {"summary": "Against measurements on chalcogenide films and glasses, this method's mean error, and its root-mean-square error in a change, were: density 3% low and 4% (32 cases, and 1 with no value); Young's modulus 14% low and 20% (32 cases); index 7% high and 11% (18 cases); dielectric constant κ 4% high and 24% (8 cases, and 2 with no value); Tauc gap 22% low and 29% (27 cases). Over amorphous materials of all sorts, they were 1% high and 2% for 50 bond lengths, and 1% high and 13% for 53 coordination numbers. Between like materials the Tauc gap did no better than predicting no change. There were too few cases to judge dielectric constant κ. No formation energy or thermal conductivity was compared.", "properties": {"density": {"bar": "met", "least_change_taken_as_resolved": "10%"}, "Young's modulus": {"bar": "missed, with an error in a change of 20%, against a bar of 13% and 44% for predicting no change", "least_change_taken_as_resolved": "22%"}, "refractive index": {"bar": "missed, with an error in a change of 11%, against a bar of 3.5% and 22% for predicting no change", "least_change_taken_as_resolved": "13%"}, "mean bond length": {"bar": "missed, with an error in a change of 2.7% among films, against a bar of 2% and 22% for predicting no change", "least_change_taken_as_resolved": "4%"}, "mean coordination number": {"bar": "missed, with an error in a change of 13% (15% among films), against a bar of 10% and 69% for predicting no change", "least_change_taken_as_resolved": "17%"}}, "failed": {"Tauc gap, between like materials": "an error in a change of 29%, against a bar of 9% and 24% for predicting no change"}}, "atoms_in_the_cell": {"As": 8, "Ge": 14, "Se": 78}, "density_g_per_cm3": 4.068, "youngs_modulus_gpa": 10.23, "mean_coordination": 2.36, "mean_bond_length_angstrom": 2.382, "formation_energy_ev_per_atom": -0.069, "bulk_modulus_gpa": 9.802, "shear_modulus_gpa": 3.857, "failures": [], "structure_from_the_learned_potential": {"cubic_cell_side_angstrom": 14.48, "positions_angstrom": {"As": [[13.3, 2.221, 10.631], [2.807, 3.091, 10.521], [3.348, 6.578, 3.625], [8.222, 1.014, 6.635], [14.474, 10.997, 7.112], [10.611, 13.5, 12.547], [3.019, 2.925, 3.869], [7.42, 10.579, 6.979]], "Ge": [[8.685, 4.385, 6.207], [10.183, 2.655, 8.915], [8.012, 7.39, 6.507], [1.39, 14.317, 3.039], [12.384, 12.916, 5.696], [11.17, 1.525, 0.6], [0.125, 7.888, 9.501], [12.36, 5.316, 9.554], [6.715, 6.675, 0.301], [8.564, 10.962, 11.063], [1.584, 12.329, 0.007], [6.843, 0.163, 1.996], [4.744, 5.684, 11.893], [1.883, 0.09, 11.881]], "Se": [[1.054, 2.345, 5.107], [1.762, 4.839, 3.138], [12.822, 10.53, 11.329], [7.181, 10.993, 2.01], [4.894, 4.153, 10.106], [4.526, 2.693, 7.125], [8.673, 8.041, 0.362], [13.889, 11.391, 4.765], [10.362, 4.463, 10.463], [9.588, 11.039, 2.151], [5.282, 3.524, 1.465], [3.302, 6.48, 0.601], [2.38, 7.378, 9.204], [0.561, 14.363, 13.837], [9.34, 9.147, 7.338], [5.042, 14.464, 3.55], [9.048, 6.206, 4.728], [13.764, 7.429, 7.304], [0.439, 9.179, 2.467], [8.941, 0.15, 3.195], [6.578, 1.889, 0.386], [6.009, 10.375, 8.991], [3.731, 4.957, 6.834], [4.861, 8.188, 0.299], [10.048, 12.346, 5.665], [3.716, 1.534, 12.12], [0.457, 0.546, 10.032], [13.464, 14.326, 2.681], [9.923, 6.618, 13.451], [12.355, 4.69, 0.016], [7.67, 5.591, 7.998], [6.743, 5.201, 2.208], [6.51, 12.047, 10.574], [13.494, 6.617, 11.185], [11.422, 10.068, 9.462], [1.013, 8.84, 0.188], [2.241, 12.215, 2.277], [6.153, 8.776, 5.96], [10.393, 8.0, 11.6], [9.825, 2.175, 2.487], [1.744, 0.113, 5.367], [6.256, 14.147, 7.029], [8.262, 8.603, 10.843], [2.636, 5.58, 12.962], [6.226, 13.002, 4.985], [11.644, 7.637, 2.233], [11.142, 5.404, 1.954], [8.739, 0.549, 12.74], [6.78, 5.166, 12.941], [7.267, 2.78, 5.243], [13.868, 3.659, 8.764], [2.504, 1.597, 1.875], [9.965, 11.891, 9.372], [2.664, 12.428, 11.199], [3.624, 12.033, 13.31], [13.244, 12.92, 7.902], [11.429, 13.659, 0.328], [13.748, 7.389, 3.334], [14.343, 10.782, 13.972], [5.045, 5.523, 4.979], [11.56, 0.87, 9.619], [0.345, 10.179, 10.19], [7.933, 1.941, 8.868], [2.61, 9.718, 4.905], [2.088, 12.17, 7.468], [10.202, 2.36, 13.059], [6.759, 12.731, 0.545], [1.997, 7.49, 5.382], [9.622, 11.376, 13.134], [12.57, 0.595, 4.693], [2.743, 1.88, 8.375], [9.939, 10.396, 4.338], [11.592, 6.778, 7.867], [3.576, 10.42, 6.944], [10.762, 3.309, 6.703], [13.252, 2.692, 0.856], [5.217, 7.866, 11.046], [3.103, 8.787, 10.998]]}}, "structure_relaxed_by_dft": {"cubic_cell_side_angstrom": 14.696, "positions_angstrom": {"As": [[13.598, 2.194, 10.681], [2.717, 3.198, 10.676], [3.364, 6.63, 3.788], [8.425, 1.077, 6.961], [0.103, 11.112, 7.144], [10.398, 13.531, 12.701], [2.946, 2.954, 4.072], [7.605, 10.643, 6.977]], "Ge": [[8.968, 4.428, 6.375], [10.5, 2.722, 9.134], [8.29, 7.442, 6.58], [1.358, 14.565, 3.051], [12.639, 13.071, 5.701], [11.146, 1.459, 0.302], [0.229, 8.109, 9.566], [12.741, 5.395, 9.693], [6.601, 6.651, 0.399], [8.584, 10.893, 11.183], [1.781, 12.648, 14.65], [6.961, 0.165, 2.124], [4.527, 5.969, 12.217], [2.003, 0.148, 11.978]], "Se": [[1.01, 2.294, 5.298], [1.666, 4.934, 3.577], [12.935, 10.582, 11.495], [7.327, 11.226, 2.298], [4.587, 4.63, 10.26], [4.727, 2.922, 7.415], [8.54, 8.045, 0.501], [14.208, 11.6, 4.784], [10.836, 4.466, 10.755], [9.738, 11.134, 2.123], [5.321, 3.457, 1.719], [3.156, 6.496, 0.809], [2.538, 8.071, 9.089], [0.704, 14.659, 13.972], [9.586, 9.269, 7.302], [5.244, 0.107, 3.786], [9.281, 6.193, 4.817], [14.037, 7.559, 7.402], [0.315, 9.503, 2.408], [9.146, 0.156, 3.158], [6.526, 1.859, 0.497], [6.199, 10.231, 8.932], [4.315, 5.279, 7.197], [4.768, 8.174, 0.562], [10.302, 12.5, 5.599], [3.811, 1.65, 12.186], [0.552, 0.522, 10.1], [13.646, 14.462, 2.654], [9.784, 6.621, 13.777], [12.252, 4.711, 14.508], [8.069, 5.704, 8.178], [6.857, 5.162, 2.255], [6.503, 11.877, 10.603], [13.964, 6.725, 11.253], [11.507, 10.067, 9.684], [1.138, 9.133, 0.175], [2.374, 12.545, 2.249], [6.388, 8.757, 5.991], [10.432, 8.014, 12.017], [9.953, 2.151, 2.283], [1.681, 0.033, 5.404], [6.423, 14.479, 7.303], [8.435, 8.522, 10.88], [2.422, 5.926, 13.285], [6.468, 13.379, 5.227], [11.845, 7.615, 2.202], [11.452, 5.368, 2.001], [8.49, 0.281, 13.055], [6.501, 5.18, 13.235], [7.504, 2.808, 5.494], [14.162, 3.686, 8.843], [2.428, 1.721, 2.004], [10.029, 11.884, 9.55], [2.781, 12.676, 11.352], [3.82, 12.38, 13.439], [13.456, 12.937, 7.954], [11.464, 13.811, 0.181], [14.013, 7.612, 3.249], [0.11, 11.067, 14.049], [5.173, 5.596, 5.032], [11.87, 0.853, 9.638], [0.226, 10.409, 10.283], [8.211, 2.113, 9.159], [2.655, 9.952, 4.79], [2.18, 12.336, 7.544], [9.942, 2.124, 13.012], [6.712, 12.861, 0.779], [2.064, 7.752, 5.455], [9.465, 11.386, 13.329], [12.764, 0.544, 4.656], [2.799, 2.146, 8.468], [10.221, 10.521, 4.285], [11.895, 6.867, 8.052], [3.746, 10.757, 6.71], [11.037, 3.343, 6.897], [13.228, 2.654, 0.33], [5.171, 8.163, 11.541], [3.116, 9.163, 11.148]]}}, "run_times": ["melt and quench on a learned NEP in LAMMPS, and an anneal on PET-MAD-S 1.6, 6 runs (100 atoms): 648 to 734 s each on 4 vCPUs (Intel Xeon).", "r²SCAN+rVV10 relaxation in VASP, 6 runs (100 atoms): 418 to 1,949 s each on 16 vCPUs (AMD EPYC, Intel Xeon).", "r²SCAN response to a field in VASP, 4 runs (100 atoms): 1,123 to 1,448 s each on 16 vCPUs (AMD EPYC, Intel Xeon).", "r²SCAN+rVV10 force constants in VASP, 4 runs (100 atoms): 442 to 769 s each on 16 vCPUs (AMD EPYC).", "r²SCAN+rVV10 elastic constants in VASP, 6 runs (100 atoms): 684 to 1,363 s each on 16 vCPUs (AMD EPYC, Intel Xeon).", "HSE06 levels in VASP, 4 runs (100 atoms): 166 to 233 s each on 16 vCPUs (AMD EPYC, Intel Xeon).", "r²SCAN optical spectrum in VASP, 4 runs (100 atoms): 495 to 714 s each on 16 vCPUs (AMD EPYC, Intel Xeon)."]}